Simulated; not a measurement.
{"formula": "TiNb2In2", "space_group": "R-3m", "property": "a calculation that gave no result", "of": {"calculation": "magnetocrystalline anisotropy", "settings": {"functional": "r2SCAN", "self-consistent": false}}, "method": {"name": "magnetocrystalline anisotropy, for the crystal as relaxed in r²SCAN", "program": "dft"}, "caution": "The crystal's structure or ground state is in some doubt; see the notes after the results.", "structure": {"cell": {"a": 4.785, "c": 14.479}, "sites": [["Ti", "3a", 0, 0, 0], ["Nb", "6c", 0, 0, 0.1926], ["In", "6c", 0, 0, 0.4014]], "relaxed_in": "r²SCAN", "starting_structure": "a calculated one from the Alexandria database"}, "ground_state": {"method": "r²SCAN", "program": "dft", "energy_above_hull_meV_per_atom": 76, "magnetic_order": "ferromagnetic"}, "notes_on_the_results": {"notes": ["The anisotropy is not settled, since the spins' response to spin–orbit coupling could not be solved.", "The remaining notes are on the crystal's structure and ground state.", "DFT often gives a metal weak moments that the real one lacks, so this one's may not be real."]}, "run_times": {"this_calculation": ["r²SCAN single point with force-theorem magnetic anisotropy, stopped by an error (5 atoms, 432 k-points, spin-polarised): 12 s on 16 vCPUs (AMD EPYC)."]}}